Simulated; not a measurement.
{"formula": "Pt5AgP", "space_group": "P4/mmm", "property": "plasma frequency and Fermi velocity", "method": {"name": "r²SCAN", "program": "The DFT code and BoltzTraP2 26.3.1", "known_error": "In our tests on 28 metals, its plasma frequencies missed the measured ones by 13% in the median and were mostly too high, most of all in the magnets Fe and FeSn, at 1.7 and 2.6 times the measured."}, "notes": ["BoltzTraP2 interpolated the bands from 450 irreducible k-points. The sums over the Fermi surface are at 300 K, without spin–orbit coupling. The plasma frequency is Drude's, unscreened. All electrons are taken to have one mean free path λ, which isn't calculated. Correlations that make electrons heavier are left out."], "structure": {"cell": {"a": 3.92, "c": 7.067}, "sites": [["Pt", "1a", 0, 0, 0], ["Pt", "4i", 0, 0.5, 0.2978], ["Ag", "1c", 0.5, 0.5, 0], ["P", "1b", 0, 0, 0.5]], "relaxed_in": "r²SCAN", "starting_structure": "a calculated one from the Materials Project"}, "values": {"plasma_frequency_eV": 5.41, "rms_fermi_velocity_1e5_m_per_s": 4.93, "resistivity_times_mean_free_path_1e-16_ohm_m2": 9.26, "lowest_plasma_frequency_eV": 5.19, "highest_plasma_frequency_eV": 5.51, "resistivity_times_mean_free_path_along_best_axis_1e-16_ohm_m2": 9.18, "resistivity_times_mean_free_path_along_worst_axis_1e-16_ohm_m2": 9.41}, "ground_state": {"method": "r²SCAN", "program": "dft", "energy_above_hull_meV_per_atom": 22, "magnetic_order": "none"}, "notes_on_the_results": {"notes": ["The plasma frequency is 5.51 eV in the ab plane and 5.19 along c, with a root mean square of 5.41.", "The resistivity times λ is 9.18 × 10⁻¹⁶ Ω m² in the ab plane and 9.41 along c, with a harmonic mean of 9.26."]}, "run_times": {"this_property": ["r²SCAN single point with band energies, 2 runs (7 atoms, 392 k-points): 11 s (bands at 75 k-points) and 12 s (bands at 192 k-points) on 4 vCPUs (AMD EPYC).", "r²SCAN single point with band energies, 3 runs (7 atoms, 392 k-points): from 6 s to 12 s (both of those: bands at 320 k-points) on 16 vCPUs, summing to 26 s.", "BoltzTraP2, band interpolation and Boltzmann transport, 3 runs (7 atoms, 6 bands): from 7 s (75 irreducible k-points) to 8 s (450 irreducible k-points) on 4 vCPUs (Intel Xeon), summing to 23 s.", "Together these used 10 vCPU-minutes."]}}